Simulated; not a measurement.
{"formula": "Ag3AsSe3", "space_group": "R3c", "property": "electronic permittivity and Born charges", "method": {"name": "HSE06 perturbation theory, with the ions held, on the structure from r²SCAN", "program": "dft", "known_error": "In our tests of HSE06 on 19 crystals without moments, the electronic permittivity was typically 2% from the measured one, and at worst 35% too low."}, "notes": ["Those differ slightly, which adds to the error of any difference between the runs, and can by itself fail a check.", "The indices and the reflectance, at normal incidence, hold well below the gap and above the vibrations, and the polarisability is by Clausius and Mossotti's relation. A single permittivity is a mean over directions, and the single index and the reflectance follow from the mean electronic permittivity. The principal indices are listed lowest first, and the birefringence is their spread.", "Tensors have x along a and y in the plane of a and b, and a Born tensor is that of the atom at its site's listed position, with a row for each direction of the field.", "The structure's stability wasn't tested in HSE06.", "The remaining notes are on the crystal's structure and ground state.", "A real form can lie above another if it is made at high pressure or temperature. DFT can also misrank two forms, as r²SCAN puts rutile above anatase, and hcp Co above bcc.", "r²SCAN puts Cu's and Ag's filled d levels too high, so such a compound's gap is typically 0.6 to 1.1 eV too narrow, and can close."], "caution": "Some of these results are doubtful; see the notes after them.", "structure": {"cell": {"a": 11.389, "c": 8.957}, "sites": [["Ag", "18b", 0.0306, 0.4071, 0], ["As", "6a", 0, 0, 0.1219], ["Se", "18b", 0.2132, 0.4517, 0.6569]], "relaxed_in": "r²SCAN", "starting_structure": "a measured one from the Crystallography Open Database"}, "values": {"electronic_permittivity": 8.04, "refractive_index": 2.84, "principal_refractive_indices": [2.607, 2.943, 2.943], "birefringence": 0.337, "reflectance_below_the_gap": 0.229, "electronic_polarisability_Å3_per_formula_unit": 28.1, "electronic_permittivity_tensor": [[8.66, 0, 0], [0, 8.66, 0], [0, 0, 6.8]], "born_charges_e": [{"site": "Ag", "mean": 1.05, "tensor": [[1.01, -0.08, 0.24], [-0.02, 1.22, -0.01], [0.17, 0.11, 0.94]]}, {"site": "As", "mean": 1.6, "tensor": [[2.08, -0.19, 0], [0.19, 2.08, 0], [0, 0, 0.65]]}, {"site": "Se", "mean": -1.59, "tensor": [[-1.36, -0.06, 0.02], [-0.05, -2.25, -0.65], [0.12, -0.22, -1.15]]}]}, "ground_state": {"method": "r²SCAN", "program": "dft", "energy_above_hull_meV_per_atom": 18, "magnetic_order": "none"}, "notes_on_the_results": {"notes": ["The field's first k-mesh was too coarse, so HSE06's response is from a finer one.", "Where the gap without exact exchange is narrow or closed, as it is here, HSE06's electronic permittivity can be far off.", "The remaining notes are on the crystal's structure and ground state.", "The crystal lies 18 meV per atom above another structure of this formula, in space group Pnma."]}, "run_times": {"this_property": ["HSE06 single point (14 atoms, 3×3×3 k-mesh): 38 s on 16 vCPUs (AMD EPYC).", "HSE06 DFPT permittivity and Born charges with their ground state, 2 runs (14 atoms): 8.2 min (3×3×3 k-mesh) and 71 min (100 k-points) on 32 vCPUs (AMD EPYC).", "r²SCAN DFPT permittivity and Born charges with their ground state (14 atoms, 3×3×3 k-mesh): 72 s on 16 vCPUs (AMD EPYC).", "r²SCAN DFPT permittivity and Born charges with their ground state (14 atoms, 80 k-points, further k-points of its own for the field's response): 64 s on 16 vCPUs (AMD EPYC).", "Together these used 43 vCPU-hours."]}}